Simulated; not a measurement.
{"formula": "C2H4LiO5P", "space_group": "P2_1/c", "property": "surface energy and band edges", "of": {"face": "(0 0 1)", "termination": "H, with H (out of HO) at 0.40 Å, O (out of HO) at 0.60 Å, H at 0.91 Å, C at 0.99 Å, half a plane of O at 1.35 Å, P at 1.52 Å, half a plane of O at 1.89 Å, C at 1.98 Å, H (out of HO) at 2.67 Å, O (out of HO) at 2.82 Å, LiO at 2.95 Å and H at 3.63 Å beneath it as cut"}, "method": {"name": "r²SCAN+rVV10 on a slab, with HSE06 for the band edges that are marked so", "program": "dft", "known_error": "In our tests on ten faces, ionisation energies were on average 0.4 eV off in HSE06 and 0.8 in r²SCAN, and up to 1.1 and 1.7 too low (MgO), and seven faces' affinities 0.3 and 0.4 eV off on average, and up to 0.9 and 1.2; the surface energy is untested."}, "notes": ["The band edges are the crystal's own, and leave out the face's states in the gap.", "The cut isn't flat, but goes round some atoms.", "The slab is bare and stoichiometric. A learned potential (PET-OMat) chose its cut and starting positions, from which r²SCAN+rVV10 relaxed it, with its middle held. A reconstruction may have been missed.", "The remaining notes are on the crystal's structure and ground state.", "The gap in r²SCAN+rVV10 is typically 20 to 30% too narrow, by our tests."], "caution": "Some of these results are doubtful; see the notes after them.", "structure": {"cell": {"a": 6.393, "b": 10.513, "c": 7.283, "beta": 94.64}, "sites": [["Li", "4e", 0.0995, 0.1774, 0.4302], ["H", "4e", 0.0904, 0.0968, 0.0838], ["H", "4e", 0.2788, 0.5516, 0.1042], ["H", "4e", 0.3887, 0.7362, 0.6534], ["H", "4e", 0.4063, 0.5925, 0.5286], ["C", "4e", 0.3898, 0.633, 0.6649], ["C", "4e", 0.4347, 0.094, 0.699], ["P", "4e", 0.1369, 0.5848, 0.7383], ["O", "4e", 0.0318, 0.1473, 0.8883], ["O", "4e", 0.1229, 0.0654, 0.2152], ["O", "4e", 0.1305, 0.6124, 0.9406], ["O", "4e", 0.3538, 0.167, 0.5834], ["O", "4e", 0.3822, 0.5269, 0.2106]], "relaxed_in": "r²SCAN+rVV10", "starting_structure": "a measured one from the Crystallography Open Database", "slab": {"atoms": 156, "thickness_A": 21.8, "surface_cell": {"a": 6.39, "b": 10.51, "gamma": 90.0}}}, "values": {"surface_energy_J_per_m2": 0.52, "ionisation_energy_eV": 7.06, "electron_affinity_eV": 1.37, "ionisation_energy_hse06_eV": 7.92, "electron_affinity_hse06_eV": 0.89, "gap_at_face_eV": 5.46, "filled_surface_states_above_valence_top_eV": 0.13, "empty_surface_states_below_conduction_bottom_eV": 0.11, "tensile_surface_stress_averaged_over_directions_N_per_m": 0.1, "outer_atoms_move_out_from_slab_middle_A": {"H": 0.07}}, "ground_state": {"method": "r²SCAN+rVV10", "program": "dft", "energy_above_hull_meV_per_atom": 110, "magnetic_order": "none"}, "notes_on_the_results": {"notes": ["The lowest of the face's empty states lies only 1.47 eV under the vacuum level, and so may reach well outside the face.", "The cut breaks 3.0 Li–O (1.91 Å) bonds per nm², besides 6.0 H···O (1.54 Å) hydrogen bonds, for the two new faces together.", "Another cut of this face gives 0.46 J/m².", "Some cuts of the crystal, or forms of them, were left out for a molecule that they have, so a lower one may have been missed. A crystal with a scheduled precursor beside another sort of molecule isn't calculated here, since that molecule could be a reagent, and Schedule 2B of the Chemical Weapons Convention lists the precursor as one for chemical weapons."]}, "run_times": {"this_property": ["The learned potential PET-OMat, first guess at the structure, which DFT may not use (52 atoms): 15 s on 4 vCPUs (Intel Xeon).", "The learned potential PET-OMat, screening and relaxations of candidate slabs, 5 runs: from 11 s (at most 128 atoms) to 21 min (at most 200 atoms, 7 faces) on 16 vCPUs (AMD EPYC), summing to 52 min.", "r²SCAN+rVV10 relaxation in a fixed cell, 10 runs (cell with vacuum): from 21 s (52 atoms, 9 k-points, 7 steps) to 98 s (156 atoms, 6 k-points, 10 steps) on 16 vCPUs, summing to 10 min.", "r²SCAN+rVV10 single point, 17 runs: from 7 s (52 atoms, 36 k-points) to 1.8 min (260 atoms, 8 k-points, cell with vacuum) on 16 vCPUs (AMD EPYC), summing to 9.4 min.", "r²SCAN+rVV10 single point (52 atoms, 4 k-points, cell with vacuum): 23 s on 4 vCPUs (AMD EPYC).", "r²SCAN+rVV10 single point with band energies, 7 runs: from 4 s (52 atoms, 12 k-points, bands at 1 k-point) to 3.6 min (260 atoms, 8 k-points, bands at 17 k-points, cell with vacuum) on 16 vCPUs, summing to 11 min.", "HSE06 single point with band energies (52 atoms, 12 k-points, bands at 2 k-points): 19 s on 16 vCPUs (AMD EPYC).", "HSE06 single point, 5 runs (cell with vacuum): from 21 s (52 atoms, 4 k-points) to 78 s (156 atoms, 2 k-points) on 16 vCPUs (AMD EPYC), summing to 5.2 min.", "Together these used 23 vCPU-hours.", "These runs were for 5 cuts of its faces together."]}}